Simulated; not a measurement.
{"formula": "Na3HBrCl", "space_group": "P2_1/m", "property": "refractive index and optical absorption", "method": {"name": "r²SCAN+rVV10 by independent particles, moved to HSE06's gap, without excitons, local fields, phonons or spin–orbit coupling", "program": "dft", "known_error": "In our tests on 54 crystals with direct gaps over 1.2 eV, it missed the refractive index measured below the gap by 3% on average, while Abbe numbers were about a quarter too high, and absorption near the edge was often only half the measured."}, "notes": ["The onsets share the error of HSE06's gap. In our tests on 150 semiconductors to which it gave 1 to 4 eV, HSE06 missed the measured gap by 0.3 eV on average, and was up to about 1 eV too narrow in ionic ones.", "Coordinates of k are in the reciprocal axes of the conventional cell.", "The remaining notes are on the crystal's structure and ground state.", "The gap in r²SCAN+rVV10 is typically 20 to 30% too narrow, by our tests."], "values": {"refractive_index_at_long_wavelengths": 1.56, "electronic_permittivity": 2.44, "refractive_index_at_589_nm": 1.59, "refractive_index_at_589_nm_by_polarisation": {"at 29° from c": 1.58, "along b": 1.58, "at 22° from a": 1.6}, "birefringence_at_long_wavelengths": 0.013, "birefringence_at_589_nm": 0.016, "abbe_number": 31, "onset_of_direct_absorption_at_1_per_μm_eV": 3.97, "onset_above_band_gap_eV": 0.08, "onset_of_direct_absorption_at_10_per_μm_eV": 5.96, "direct_absorption_at_589_nm_per_μm": 0, "efficiency_of_an_ideal_solar_cell_0.5_μm_thick_by_direct_absorption_percent": 0.0}, "structure": {"cell": {"a": 8.096, "b": 4.062, "c": 8.862, "beta": 97.19}, "sites": [["Na", "2e", 0.0929, 0.25, 0.3555], ["Na", "2e", 0.3504, 0.25, 0.9735], ["Na", "2e", 0.6176, 0.25, 0.3403], ["H", "2e", 0.6141, 0.25, 0.0951], ["Br", "2e", 0.6579, 0.25, 0.6811], ["Cl", "2e", 0.1377, 0.25, 0.6639]], "relaxed_in": "r²SCAN+rVV10", "starting_structure": "a calculated one from the Alexandria database"}, "ground_state": {"method": "r²SCAN+rVV10", "program": "dft", "energy_above_hull_meV_per_atom": 95, "magnetic_order": "none"}, "notes_on_the_results": {"notes": ["Every transition is moved up by 0.81 eV, which makes the least direct gap 3.90 eV, as in HSE06. That is also its band gap, to within 0.02 eV.", "The transition across r²SCAN+rVV10's least direct gap, at a point near k = (0.24, 0, −0.18), is weak: its Kane energy 2|p|²/m is 0.15 eV, as a mean over polarisations. The first transition at that point whose mean Kane energy is 1 eV or more lies 2.50 eV higher.", "Some polarisation reaches 1 per μm at 3.91 eV, and at 5.11 eV all of them do, a spread of 1.20 eV. The first polarisation lies at 19° from a and the last at 46° from a, 27° apart. In between, the strongest absorption falls back to 1.3 per μm, at 4.87 eV.", "Up to 11 eV, the mean ε₂, smoothed by 0.1 eV, has peaks of 0.43 at 5.2 eV and 3.3 at 9.7 eV."]}, "run_times": {"this_property": ["HSE06 single point with band energies (12 atoms, 30 k-points, bands at 7 k-points): 18 s on 16 vCPUs (Intel Xeon).", "r²SCAN+rVV10 single point with independent-particle optics (12 atoms, 72 k-points, 96 bands, k·p interpolation between the k-points): 53 s on 4 vCPUs (Intel Xeon).", "r²SCAN+rVV10 single point with independent-particle optics (12 atoms, 72 k-points, 1 k-point for the optics, 24 empty bands): 46 s on 4 vCPUs (Intel Xeon).", "Together these used 11 vCPU-minutes."]}}